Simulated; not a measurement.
{"formula": "Y3PO3", "space_group": "C2/m", "property": "Seebeck coefficient against doping and temperature", "of": {"carriers": "electrons"}, "method": {"name": "Boltzmann equation at a constant relaxation time, on r²SCAN's bands with spin–orbit coupling", "program": "The DFT code and BoltzTraP2 26.3.1", "known_error": "In our only tests with gaps over 1 eV in r²SCAN, on three oxides and TiCoSb, whose gaps reach 2.2 eV, it fell short of all 14 measured coefficients, typically by a third. Our checks add no k-points between the lines that a note describes, so a value can occasionally be off by several times what they show, above all where many bands cross near an edge, as in a supercell."}, "notes": ["Each mass is that of one parabolic band with as many electrons and the same conductivity or Seebeck coefficient.", "While one sign of carrier conducts, the coefficient depends on how the relaxation time changes with energy, and not on its length. The second set of values has scattering in proportion to the density of states, which in doped crystals missed measurements by more, nearly always falling short, and sometimes had the wrong sign.", "Doping only moves the Fermi level in the static crystal's bands, which is crude at 10²¹ per cm³. Phonon drag and polarons are left out, and whether the crystal can be so doped or so heated isn't calculated.", "The remaining notes are on the crystal's structure and ground state.", "The gap in r²SCAN is typically 20 to 30% too narrow, by our tests."], "caution": "Some of these results are doubtful; see the notes after them.", "values": {"net_doping_per_cm3": [1e+18, 1e+19, 1e+20, 1e+21], "seebeck_coefficient_microvolt_per_K": {"300 K": [-643, -445, -255, -108], "600 K": [-749, -551, -354, -169], "900 K": [-791, -596, -399, -205]}, "seebeck_coefficient_with_scattering_by_density_of_states_microvolt_per_K": {"300 K": [-567, -369, -177, -27], "600 K": [-683, -485, -289, -120], "900 K": [-740, -554, -358, -176]}, "seebeck_coefficient_by_axis_microvolt_per_K": {"best conducting": {"300 K": [-644, -447, -256, -107], "600 K": [-744, -545, -348, -160], "900 K": [-779, -581, -383, -186]}, "second": {"300 K": [-634, -437, -247, -112], "600 K": [-765, -567, -372, -195], "900 K": [-816, -629, -432, -243]}, "third": {"300 K": [-653, -455, -264, -106], "600 K": [-744, -546, -348, -159], "900 K": [-792, -594, -397, -204]}}, "conductivity_over_relaxation_time_1e18_per_ohm_m_s": {"300 K": [0.015, 0.15, 1.4, 9.9], "600 K": [0.0088, 0.088, 0.86, 7.2], "900 K": [0.0066, 0.066, 0.65, 5.8]}, "conductivity_over_relaxation_time_by_axis_1e18_per_ohm_m_s": {"best conducting": {"300 K": [0.027, 0.27, 2.6, 19], "600 K": [0.016, 0.16, 1.6, 13], "900 K": [0.012, 0.12, 1.1, 10]}, "second": {"300 K": [0.011, 0.11, 1.0, 6.7], "600 K": [0.0066, 0.066, 0.65, 5.6], "900 K": [0.0056, 0.055, 0.55, 5.2]}, "third": {"300 K": [0.0059, 0.059, 0.57, 4.3], "600 K": [0.0036, 0.036, 0.35, 2.9], "900 K": [0.0026, 0.026, 0.26, 2.3]}}, "undoped_seebeck_coefficient_microvolt_per_K": {"900 K": 827}, "undoped_seebeck_coefficient_with_scattering_by_density_of_states_microvolt_per_K": {"900 K": 977}, "undoped_seebeck_coefficient_by_axis_microvolt_per_K": {"best conducting": {"900 K": 988}, "second": {"900 K": -897}, "third": {"900 K": -67}}, "undoped_conductivity_over_relaxation_time_1e18_per_ohm_m_s": {"900 K": 0.00085}, "undoped_conductivity_over_relaxation_time_by_axis_1e18_per_ohm_m_s": {"best conducting": {"900 K": 0.0023}, "second": {"900 K": 0.00018}, "third": {"900 K": 7.3e-05}}, "undoped_carriers_of_each_sign_per_cm3": {"900 K": 1.4e+16}, "fermi_level_above_the_conduction_band_bottom_eV": {"300 K": [-0.13, -0.07, -0.01, 0.08], "600 K": [-0.33, -0.21, -0.09, 0.04], "900 K": [-0.56, -0.38, -0.2, -0.01]}, "conductivity_mass_in_electron_masses": {"300 K": [1.9, 1.9, 2.0, 2.8], "600 K": [3.2, 3.2, 3.3, 3.9], "900 K": [4.3, 4.3, 4.3, 4.8]}, "seebeck_mass_in_electron_masses": {"300 K": [3.2, 3.2, 3.3, 3.9], "600 K": [3.6, 3.6, 3.6, 3.6], "900 K": [3.4, 3.4, 3.4, 3.3]}, "highest_power_factor_over_relaxation_time_1e10_W_per_m_K2_s": {"300 K": 12, "600 K": 21, "900 K": 24}, "doping_at_that_power_factor_per_cm3": {"300 K": 5e+20, "600 K": 9e+20, "900 K": 1e+21}, "seebeck_coefficient_at_that_power_factor_microvolt_per_K": {"300 K": -142, "600 K": -180, "900 K": -205}, "gap_of_these_bands_eV": 1.67}, "structure": {"cell": {"a": 12.798, "b": 3.699, "c": 11.544, "beta": 118.67}, "sites": [["Y", "4i", 0.1129, 0, 0.4425], ["Y", "4i", 0.1256, 0, 0.8896], ["Y", "4i", 0.3299, 0, 0.785], ["P", "4i", 0.3815, 0, 0.316], ["O", "4i", 0.0675, 0, 0.201], ["O", "4i", 0.3104, 0, 0.5883], ["O", "4i", 0.3357, 0, 0.9853]], "relaxed_in": "r²SCAN", "starting_structure": "a guess, made by putting other elements into a known structure and scaling its cell"}, "ground_state": {"method": "r²SCAN", "program": "dft", "energy_above_hull_meV_per_atom": 99, "magnetic_order": "none"}, "notes_on_the_results": {"notes": ["The bands have a gap of 1.67 eV, against a gap of 1.67 eV without spin–orbit coupling.", "Within 0.3 eV of their bottom, the conduction bands have minima at a point near k = (1, 0.24, 0) (2 valleys), at the zone-boundary point k = (1, 0, 0) (one valley, 0.11 eV higher) and at a point near k = (1, 0.37, −0.5) (2 valleys, 0.28 eV higher). Here k is in the reciprocal axes of the conventional cell. Valleys with a barrier of under 15 meV between them count as one. Where two bands cross, the interpolation can make the crossing look like a valley.", "The sums count the calculated bands' states within 1.2 eV of the band edges, with BoltzTraP2's limit on the Fermi function's argument (fd._FD_XMAX) set to 60. For the second set, our script finds the mean squared velocity at each energy in bins of 0.005 meV, on up to eight randomly shifted k-meshes.", "BoltzTraP2 interpolated the bands from 1,437 k-points that symmetry leaves distinct, and misses further points near the edges by about 1 meV. The crystal's lattice planes lie up to 10.1 Å apart, so each k-point near a band edge was put on a line of 16 across the zone, at right angles to those planes. As a check, the sums were repeated with lines of half as many, and with a Fourier series that is smoother from one line to the next, each time with other random shifts. That changes the given tables of Seebeck coefficients and conductivities by 2% or less, with a coefficient's size taken as at least 86 μV/K and at most 500.", "At 900 K and light doping, the undoped crystal's own electrons and holes shrink the second set's values. Those values then hang on the gap.", "The undoped values hang on the gap, and the coefficient above all on the assumption that electrons and holes have the same relaxation time. At 900 K they hold only for a perfect crystal, since a real one's defects can outnumber so few carriers. At 300 and 600 K so few carriers cross the gap that they aren't given.", "The values without an axis are for grains of all orientations side by side. In so low a symmetry the axes are the conductivity's principal ones, which are found anew at each doping and temperature. It can conduct under 5% as well along the third as it does at best, so the coefficient there is of little use.", "The highest power factor is sought among the dopings of 10¹⁷ to 10²¹ per cm³ that give the coefficient the carriers' own sign, and leave the Fermi level within 0.5 eV of the gap. At 900 K it is still rising at one of those limits."]}, "run_times": {"this_property": ["r²SCAN+SOC single point with band energies, 3 runs (14 atoms, 36 k-points): from 29 s (bands at 51 k-points) to 40 s (bands at 167 k-points) on 16 vCPUs, summing to 1.8 min.", "r²SCAN+SOC single point with band energies, 5 runs (14 atoms, 36 k-points): from 72 s to 1.8 min (both of those: bands at 202 k-points) on 16 vCPUs (Intel Xeon), summing to 7.6 min.", "BoltzTraP2, band interpolation and Boltzmann transport, 3 runs (14 atoms, 8 bands): from 12 s (727 irreducible k-points) to 26 s (1,437 irreducible k-points) on 4 vCPUs (AMD EPYC), summing to 59 s.", "BoltzTraP2, band interpolation and search for valleys (14 atoms, 8 bands, 431 irreducible k-points): 4 s on 4 vCPUs (Intel Xeon).", "Together these used 2.6 vCPU-hours."]}}